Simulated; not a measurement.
{"formula": "ZnMnTi(PO4)3", "space_group": "Cc", "property": "band gap", "method": {"name": "HSE06, without phonons or spin–orbit coupling", "program": "dft", "known_error": "In our tests on 44 magnetic insulators of 3d metals, HSE06 missed the measured gap, mostly an edge of absorption, by 0.7 eV on average, and was usually too wide."}, "notes": ["The least direct gap is taken within one spin.", "HSE06's band edges were sought on its k-mesh, at points where the ground state's bands lie at or near their edges, and where its own levels pointed to a narrower gap. So a place that symmetry doesn't fix is usually taken from those bands, and is only rough.", "Excitations within a partly filled d shell can absorb light far below this gap.", "Coordinates of k are in the reciprocal axes of the conventional cell.", "The remaining notes are on the crystal's structure and ground state.", "r²SCAN+U can choose the wrong magnetic order, or give one to a crystal that really has none.", "With a U, an order of the d orbitals can distort a crystal far more than it really does."], "structure": {"cell": {"a": 14.432, "b": 8.515, "c": 8.566, "beta": 124.59}, "sites": [["Zn", "4a", 0, 0.246, 0], ["Mn", "4a", 0.1405, 0.2543, 0.8564], ["Ti", "4a", 0.353, 0.2483, 0.6438], ["P", "4a", 0.0976, 0.3998, 0.4505], ["P", "4a", 0.2447, 0.041, 0.2562], ["P", "4a", 0.3948, 0.3976, 0.0425], ["O", "4a", 0.0118, 0.325, 0.2536], ["O", "4a", 0.0811, 0.3507, 0.5998], ["O", "4a", 0.0814, 0.4192, 0.9315], ["O", "4a", 0.1517, 0.1439, 0.1003], ["O", "4a", 0.1947, 0.0631, 0.8332], ["O", "4a", 0.2135, 0.3492, 0.4978], ["O", "4a", 0.2827, 0.3543, 0.0057], ["O", "4a", 0.303, 0.0622, 0.6868], ["O", "4a", 0.3399, 0.146, 0.4148], ["O", "4a", 0.4021, 0.3436, 0.8778], ["O", "4a", 0.4128, 0.4218, 0.5545], ["O", "4a", 0.4846, 0.326, 0.2368]], "relaxed_in": "r²SCAN+U (U = 1.7 eV on Mn and 1.4 eV on Ti)", "starting_structure": "a calculated one from the Materials Project"}, "values": {"band_gap_eV": 2.81, "gap_type": "indirect, but nearly direct", "valence_top_at": "zone-boundary point k = (1, 0, 0)", "conduction_bottom_at": "near k = (0, 0.7, 0)", "least_direct_gap_eV": 2.83, "least_direct_gap_at": "zone-boundary point k = (1, 0, 0)", "sizes_of_the_largest_moments_within_atomic_spheres_μB": {"Mn": 3.28}}, "ground_state": {"method": "r²SCAN+U", "program": "dft", "energy_above_hull_meV_per_atom": 31, "band_gap_eV": 1.17, "magnetic_order": "ferromagnetic"}, "notes_on_the_results": {"notes": ["At their nearest, the two edges' k-points lie 0.22 Å⁻¹ apart.", "Both edges belong to the majority spin.", "The remaining notes are on the crystal's structure and ground state.", "The crystal's relaxation began in space group R3c with 36 atoms in the primitive cell, and didn't keep that symmetry.", "The gap depends on the magnetic order: on the k-points of the final runs in r²SCAN+U, an order with opposed spins at +4.3 meV per Mn has a gap about 0.4 eV wider than the given order's."]}, "run_times": {"this_property": ["HSE06 single point with band energies (36 atoms, 16 k-points, bands at 4 k-points, spin-polarised): 98 s on 16 vCPUs (AMD EPYC)."]}}